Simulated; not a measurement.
{"formula": "SmPtP", "space_group": "P-6m2", "property": "plasma frequency and Fermi velocity", "method": {"name": "r²SCAN", "program": "Our DFT code and BoltzTraP2 26.3.1", "known_error": "In our tests on 28 metals, its plasma frequencies missed the measured ones by 13% in the median and were mostly too high, most of all in the magnets Fe and FeSn, at 1.7 and 2.6 times the measured."}, "notes": ["BoltzTraP2 interpolated the bands from 270 irreducible k-points. The sums over the Fermi surface are at 300 K, without spin–orbit coupling. The plasma frequency is Drude's, unscreened. All electrons are taken to have one mean free path λ, which isn't calculated. Correlations that make electrons heavier are left out.", "The remaining notes are on the crystal's structure and ground state.", "Sm is calculated as trivalent, with its 4f electrons held in the core, so their moment and levels are left out. Its PAW file is pslibrary's, regenerated with an added f projector that was set by agreement with VASP.", "The ground state's values with spin–orbit coupling are our DFT code's without it, plus the changes that VASP finds in r²SCAN, since our DFT code can't add it with our PAW files that hold 4f electrons in the core."], "values": {"plasma_frequency_eV": 3.89, "rms_fermi_velocity_1e5_m_per_s": 5.1, "resistivity_times_mean_free_path_1e-16_ohm_m2": 19.0, "lowest_plasma_frequency_eV": 3.69, "highest_plasma_frequency_eV": 3.98, "resistivity_times_mean_free_path_along_best_axis_1e-16_ohm_m2": 16.5, "resistivity_times_mean_free_path_along_worst_axis_1e-16_ohm_m2": 20.6}, "structure": {"cell": {"a": 4.141, "c": 3.998}, "sites": [["Sm", "1a", 0, 0, 0], ["Pt", "1d", "1/3", "2/3", 0.5], ["P", "1f", "2/3", "1/3", 0.5]], "relaxed_in": "r²SCAN", "starting_structure": "a calculated one from the Materials Project"}, "ground_state": {"method": "r²SCAN", "program": "our DFT code", "energy_above_hull_meV_per_atom": 0, "magnetic_order_without_4f_moments": "none"}, "notes_on_the_results": {"notes": ["The plasma frequency is 3.98 eV in the ab plane and 3.69 along c, with a root mean square of 3.89. On their own k-mesh, these sums have 0.44 states per eV and atom at the Fermi level.", "The resistivity times λ is 20.6 × 10⁻¹⁶ Ω m² in the ab plane and 16.5 along c, with a harmonic mean of 19.0."]}, "run_times": {"this_property": ["Our DFT code, r²SCAN single point with band energies, 3 runs (3 atoms, 10×10×10 k-mesh): from 10 s (bands at 112 k-points) to 13 s (bands at 320 k-points) on 4 vCPUs (AMD EPYC), summing to 36 s.", "BoltzTraP2, band interpolation and Boltzmann transport, 2 runs (3 atoms, 3 bands): 8 s (112 irreducible k-points) and 8 s (270 irreducible k-points) on 4 vCPUs (Intel Xeon).", "Together these used 3.5 vCPU-minutes."]}}